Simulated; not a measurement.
{"what": "The passage of one Cd atom through monolayer GaS with no defect.", "series": ["Metals through monolayer GaS with no defect (the metal changes)", "Cd through openings in monolayer GaS (the opening changes)", "Cd through sheets with no defect (the sheet changes)"], "method": "Plane-wave PAW DFT in our DFT code, with a smooth cutoff about 390 eV, Gaussian smearing of 0.01 eV, a dipole correction and a search for lower electronic states at each minimum and top. Structures, and every value that names no other method, are from r²SCAN+rVV10 on Γ alone, at its own lattice constant. The values of HSE06+rVV10, rev-vdW-DF2, RPBE are single points at those structures, and not their own minima or saddles. HSE06's rVV10 has our DFT code's own fitted damping. RPBE has no dispersion. Each value under energies includes the change that r²SCAN+rVV10 gave on a Γ-centred 3×3 k-mesh. The periodic cell is neutral, with one guest, and the sheet free-standing, with no substrate, metal film or field. Energies are static, with no zero-point or thermal terms, and with collinear spin and no spin–orbit coupling.", "search": "The learned potential PET-MAD-S 1.6 proposed the structures: it dropped the atom on up to ten spots of each face (or of one, where they're alike) and put it at 16 random places in the sheet, all within 2.7 Å of the cell's middle, and relaxed 5 ways through, of which 3 had their minima relaxed in DFT. The minima and tops given here were then relaxed in r²SCAN+rVV10, with every atom free and the cell fixed, the tops by a climbing elastic band. The atom was also dropped on any of the usual sites that those lacked in r²SCAN+rVV10 itself. The path is the lowest over all those hops, which may be joined through copies by symmetry. Hops that looked far lower than the highest weren't climbed. No path was tried on which the atom stays behind in place of one of the sheet's, so a lower route may exist.", "lab_check": "The barriers are unchecked, as we found no measured one for a metal's passage through a known opening. Against related measurements, mostly on supported sheets or bulk crystals, r²SCAN+rVV10 missed two of our marks. Taking a top under the free atom's energy plus 0.3 eV as passable, it gave 4 of 5 reported outcomes (3 of them inferred with DFT's help), but not the only one that was blocked, Au at bilayer silica. For K on graphene it gave a binding 46% (0.46 eV) stronger, and a height just over 7% lower, than those on graphite, against marks of 25% and 7%. It met our marks on 6 bond lengths in graphene's holes (1.2% off on average; 4 are EXAFS fits of N-doped carbon powders) and on adatoms' sites and magnetism (5 of 6 right, but not Co's site).", "known_errors": "The search can miss a lower path or minimum. A second one, with other random starts and twice the effort, moved 5 of 58 random cases' barriers by over 0.1 eV: one down by 0.4 eV (53%), and four up by 8 to 14%. Another learned potential led DFT to a barrier over 0.1 eV lower in 2 of 27 (by 4 to 5%), and to such a deeper minimum in 1 of 28 (by 7% of its binding). Cells about twice as large moved 10 barriers by 0.05 eV on average (1.5% of their mean, but 45% of the smallest), and their binding energies by up to 7%, though the cases that depend most on the k-mesh weren't among them. In 4 cases VASP, on the same structures, differed by up to 0.02 eV in the barrier (at most 8%) and up to 0.13 eV in the binding energy (29% of that one).", "definitions": "A minimum counts if the guest has pulled none of the sheet's atoms from its place, or else only where no other was found. A landing is the lowest such one that an atom dropped from that side relaxed into, which can lie within the sheet, or at which the proposed paths stopped at over 2.8 Å from the middle on that side, if the way from there has the same top. A barrier is the path's top over that landing, so it leaves out the energy to get away again afterwards. The binding energy is the free atom's and the empty sheet's, less that of the deepest minimum that counts, which needn't lie on the path. A height is over the sheet's middle plane, as that lies about the atom. The solid metal is hcp Cd. An atom is out of its place if it has lost over half of its bonds or, except at a landing, if the guest has taken its site. Such exchanges weren't searched for, and can lie much deeper.", "empty_sheet": {"cell": "Ga32S32", "unstrained_lattice_constant_A": 3.577, "faces_are_alike": true, "widest_straight_channel_radius_to_the_nuclei_A": 2.06, "cell_moment_muB": {"r²SCAN+rVV10": 0.0, "HSE06+rVV10": 0.0, "rev-vdW-DF2": 0.0, "RPBE": 0.0}, "highest_filled_and_lowest_empty_level_from_the_upper_vacuum_eV": {"r²SCAN+rVV10": [-6.58, -3.68], "HSE06+rVV10": [-6.94, -3.62]}}, "free_atom_moment_muB": {"r²SCAN+rVV10": 0.0, "HSE06+rVV10": 0.0, "rev-vdW-DF2": 0.0, "RPBE": 0.0}, "energies": {"barrier_from_above_eV": {"r²SCAN+rVV10": 2.71, "HSE06+rVV10": 2.7, "rev-vdW-DF2": 3.16, "RPBE": 3.66}, "binding_energy_eV": {"r²SCAN+rVV10": 0.15, "HSE06+rVV10": 0.16, "rev-vdW-DF2": 0.12, "RPBE": -0.14}, "top_over_the_free_atom_eV": {"r²SCAN+rVV10": 2.56, "HSE06+rVV10": 2.54, "rev-vdW-DF2": 3.04, "RPBE": 3.8}, "deepest_minimum_over_the_solid_metal_eV": {"r²SCAN+rVV10": 1.18}, "top_over_the_solid_metal_eV": {"r²SCAN+rVV10": 3.89}}, "agreement": {"barrier_from_above": "The 4 functionals span 0.96 eV (35% of r²SCAN+rVV10's value), and agree on the sign.", "binding_energy": "The 4 functionals span 0.30 eV (200% of r²SCAN+rVV10's value), and differ in sign.", "top_over_the_free_atom": "The 4 functionals span 1.26 eV (49% of r²SCAN+rVV10's value), and agree on the sign."}, "rates": {"about": "log₁₀ of the passages a second of an atom at the upper landing, by Arrhenius's law with an assumed, and not calculated, attempt frequency of 10¹³ per second. It leaves out getting away on the far side, and the atom's leaving by easier ways.", "at_100_C": {"r²SCAN+rVV10": -23.6, "HSE06+rVV10": -23.5, "rev-vdW-DF2": -29.7, "RPBE": -36.4, "spread_in_decades": 13.0}, "at_400_C": {"r²SCAN+rVV10": -7.3, "HSE06+rVV10": -7.2, "rev-vdW-DF2": -10.7, "RPBE": -14.4, "spread_in_decades": 7.2}}, "landing_from_above": {"height_A": 5.41, "nearest_neighbours_A": {"S": [3.74, 3.74, 3.74]}, "guest_hirshfeld_moment_muB": 0.0, "guest_bader_charge_e": 0.04, "largest_move_of_a_sheet_atom_A": 0.01, "cell_moment_muB": {"r²SCAN+rVV10": 0.0, "HSE06+rVV10": 0.0, "rev-vdW-DF2": 0.0, "RPBE": 0.0}, "highest_filled_and_lowest_empty_level_from_the_upper_vacuum_eV": {"r²SCAN+rVV10": [-5.64, -3.74], "HSE06+rVV10": [-5.78, -3.65]}}, "top_of_the_path": {"height_A": 0.0, "nearest_neighbours_A": {"S": [2.56, 2.56], "Ga": [2.58, 2.58]}, "guest_hirshfeld_moment_muB": 0.0, "guest_bader_charge_e": 0.36, "sheet_bonds_opened": ["Ga–S from 2.33 to 3.53 Å", "Ga–S from 2.33 to 3.52 Å"], "largest_move_of_a_sheet_atom_A": 0.97, "cell_moment_muB": {"r²SCAN+rVV10": 0.0, "HSE06+rVV10": 0.0, "rev-vdW-DF2": 0.0, "RPBE": 0.0}, "highest_filled_and_lowest_empty_level_from_the_upper_vacuum_eV": {"r²SCAN+rVV10": [-5.42, -3.91], "HSE06+rVV10": [-5.64, -3.85]}, "energy_of_bending_the_sheet_alone_eV": 3.65}, "path": {"about": "From above to below, in r²SCAN+rVV10, without the finer mesh. Energies count from the landing from above, and the images' include the smearing's entropy.", "steps": [{"minimum_eV": 0.0, "height_A": 5.41, "nearest_neighbours_A": {"S": [3.74, 3.74, 3.74]}}, {"hop": "climbed", "top_eV": 2.38, "images_height_A": [5.41, 5.5, 5.39, 4.39, 3.57, 3.11, 2.89, 2.11, 1.34], "images_eV": [0.0, 0.01, 0.0, 1.64, 2.33, 2.38, 2.24, 2.23, 2.09], "images_cell_moment_muB": [0, 0, 0, 0, 0, 0, 0, 0, 0]}, {"minimum_eV": 2.09, "height_A": 1.34, "nearest_neighbours_A": {"S": [2.39], "Ga": [2.53, 2.69]}}, {"hop": "climbed", "top_eV": 2.64, "images_height_A": [1.34, 0.94, 0.58, 0.2, 0.0, -0.35, -0.84, -1.34], "images_eV": [2.09, 2.17, 2.38, 2.62, 2.64, 2.57, 2.21, 2.09], "images_cell_moment_muB": [0, 0, 0, 0, 0, 0, 0, 0]}, {"minimum_eV": 2.09, "height_A": -1.34, "nearest_neighbours_A": {"S": [2.39], "Ga": [2.53, 2.69]}}, {"hop": "a copy of another by symmetry", "top_eV": 2.38, "images_height_A": [-1.34, -2.11, -2.89, -3.11, -3.57, -4.39, -5.39, -5.5, -5.41], "images_eV": [2.09, 2.23, 2.24, 2.38, 2.33, 1.64, 0.0, 0.01, 0.0], "images_cell_moment_muB": [0, 0, 0, 0, 0, 0, 0, 0, 0]}, {"minimum_eV": 0.0, "height_A": -5.41, "nearest_neighbours_A": {"S": [3.74, 3.74, 3.74]}}], "higher_paths_tops_eV": [3.23, 3.23]}, "structures": {"about": "Cartesian positions in Å, from r²SCAN+rVV10, of the guest and of 24 of the sheet's atoms about its way.", "cell": [[14.308, 0.0, 0.0], [-7.154, 12.391, 0.0], [0.0, 0.0, 19.0]], "empty": ["Ga 0.00 2.07 1.22", "Ga 0.00 2.07 -1.22", "S 1.79 1.03 2.29", "S 1.79 1.03 -2.29", "Ga 1.79 -1.03 1.22", "Ga 1.79 -1.03 -1.22", "S 3.58 -2.07 2.29", "S 3.58 -2.07 -2.29", "Ga -3.58 -4.13 1.22", "Ga -3.58 -4.13 -1.22", "S -1.79 -5.16 2.29", "S -1.79 -5.16 -2.29", "S -3.58 -2.07 2.29", "S -3.58 -2.07 -2.29", "Ga -3.58 2.07 1.22", "Ga -3.58 2.07 -1.22", "S -1.79 1.03 2.29", "S -1.79 1.03 -2.29", "Ga 0.00 -4.13 1.22", "Ga 0.00 -4.13 -1.22", "Ga -1.79 -1.03 1.22", "Ga -1.79 -1.03 -1.22", "S 0.00 -2.07 2.29", "S 0.00 -2.06 -2.29"], "landing_from_above": ["Cd 0.00 -0.01 5.41", "Ga 0.00 2.07 1.22", "Ga 0.00 2.07 -1.22", "S 1.79 1.03 2.29", "S 1.79 1.03 -2.29", "Ga 1.79 -1.03 1.22", "Ga 1.79 -1.03 -1.22", "S 3.58 -2.06 2.30", "S 3.58 -2.06 -2.29", "Ga -3.58 -4.13 1.22", "Ga -3.58 -4.13 -1.22", "S -1.79 -5.16 2.29", "S -1.79 -5.16 -2.29", "S -3.58 -2.06 2.29", "S -3.58 -2.06 -2.29", "Ga -3.58 2.07 1.21", "Ga -3.58 2.07 -1.22", "S -1.79 1.03 2.29", "S -1.79 1.03 -2.29", "Ga 0.00 -4.14 1.22", "Ga 0.00 -4.13 -1.22", "Ga -1.79 -1.03 1.22", "Ga -1.79 -1.03 -1.22", "S 0.00 -2.07 2.29", "S 0.00 -2.06 -2.29"], "top_of_the_path": ["Cd -0.64 -1.70 0.00", "Ga -0.01 2.00 1.22", "Ga 0.00 2.00 -1.22", "S 1.80 0.99 2.29", "S 1.80 0.99 -2.28", "Ga 1.94 -1.10 1.26", "Ga 1.94 -1.10 -1.26", "S 3.70 -2.12 2.33", "S 3.70 -2.12 -2.32", "Ga -3.52 -4.09 1.22", "Ga -3.52 -4.09 -1.22", "S -1.75 -5.15 2.28", "S -1.74 -5.15 -2.29", "S -3.71 -2.08 2.40", "S -3.71 -2.08 -2.40", "Ga -3.61 2.18 1.22", "Ga -3.61 2.18 -1.22", "S -1.84 1.15 2.40", "S -1.84 1.16 -2.40", "Ga 0.13 -4.23 1.26", "Ga 0.13 -4.23 -1.26", "Ga -2.63 -0.55 1.16", "Ga -2.63 -0.55 -1.16", "S 0.24 -2.21 2.35", "S 0.24 -2.20 -2.35"]}, "run_times": ["relaxation with r²SCAN+rVV10 in our DFT code (4 atoms): 8 s on 8 vCPUs (AMD EPYC).", "starting structures, relaxed by the learned potential PET-MAD-S 1.6 (64 atoms): 28 s on 4 vCPUs (AMD EPYC).", "r²SCAN+rVV10 relaxations in our DFT code, with searches for lower electronic states, 16 runs (64 to 65 atoms): 24 to 269 s each on 16 vCPUs (AMD EPYC, AMD EPYC 9755, Intel Xeon).", "a search for resting places and paths, by the learned potential PET-MAD-S 1.6 (65 atoms): 643 s on 8 vCPUs (Intel Xeon).", "r²SCAN+rVV10 climbing elastic band in our DFT code, with a search for lower electronic states at its top, 11 runs (65 atoms): 204 to 1,392 s each on 16 vCPUs (AMD EPYC, AMD EPYC 9755, Intel Xeon).", "single points in our DFT code, with searches for lower electronic states, by r²SCAN+rVV10, rev-vdW-DF2, RPBE, 4 runs (1 to 65 atoms): 16 to 504 s each on 16 vCPUs (AMD EPYC, Intel Xeon).", "HSE06+rVV10 single point in our DFT code, started from r²SCAN+rVV10's, with searches for lower electronic states, 3 runs (1 to 65 atoms): 13 to 21 s each on one H100.", "single points in our DFT code, with searches for lower electronic states, by r²SCAN+rVV10 (64 atoms): 37 s on 16 vCPUs (AMD EPYC 9755).", "HSE06+rVV10 single point in our DFT code, started from r²SCAN+rVV10's, with searches for lower electronic states (64 atoms): 19 s on one H200.", "r²SCAN+rVV10 relaxation of the solid metal in our DFT code (2 atoms): 7 s on 8 vCPUs (AMD EPYC)."]}